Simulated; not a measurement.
{"material": "amorphous SiO₂/largely crystalline HfO₂ with an oxide layer of 75% Sn and 25% La", "family": "dipole layers between amorphous silica and largely crystalline hafnia", "design": {"dopant": "Sn", "codopant": "La", "share": 25}, "added_cations_1e14_per_cm2": {"La": 1.81, "Sn": 5.44}, "method": "Learned potentials made this structure. NEP89 quenched the two films, and PET-MAD relaxed them, and then, with every mass set to 25 u, melted the middle of the stack at 5000 K, held it at 3200 K for 4.5 ps, cooled it to 1400 K in 9 ps and then to 100 K, and relaxed it. r²SCAN at 500 eV (PAW, Γ point, dipole correction) then relaxed it for up to 12 steps, towards 0.12 eV/Å. Atoms tagged 0 stayed where the potentials put them, and those tagged 2 moved as one body. The undoped stacks' and crystalline oxides' values were calculated beforehand in the DFT code, with the same PAW files. A threshold shift is the vacuum step of a blank, which is the same stack with a layer of HfO₂, less this stack's.", "check_against_measurements": "This method missed its check: for six elements, differences between mean shifts were 0.32 V off, where 0.25 was allowed and predicting no change gives 0.44. That supports a large change's direction, and not its size. The other quantities are unchecked. No measured shift was compared for Sn.", "limits": "There is no silicon channel, gate metal or fixed charge, and the layer was put at the interface by hand. The potentials have no explicit long-range electrostatics. PET-MAD's energies favour large dipoles more than r²SCAN's do, so it probably exaggerates differences between layers. The slab's free faces can set its gap. The melt's height is fixed by an assumed volume for each oxide, which the added thickness mostly repeats.", "note": "This is one small glass. Its step scatters from glass to glass by 0.6 to 1.2 V, depending on the layer, so only the mean of many is a prediction. A state's shares are as the DFT code divides it among the atoms, and another division would give other shares.", "zero_of_the_shifts": "The blank only adds HfO₂ to HfO₂, which should shift nothing, yet its vacuum step lies 0.26 ± 0.05 V from that of the stack with no layer, for an unknown cause. So the zero of these shifts is unsure by about that much, and those from the blank were mostly more negative than the measured ones. This layer's mean shift is negative from the blank and positive from the stack with no layer, so the calculation doesn't show which way it moves a threshold.", "threshold_shift_of_all_cells_V": {"mean": -0.218, "standard_error": 0.074, "cells": 124, "mean_from_the_stack_with_no_layer": 0.048}, "r2SCAN": {"vacuum_step_hafnia_less_silica_eV": -1.341, "slab_gap_eV": 3.05, "highest_filled_state_shares": {"O": 0.95, "Si": 0.0, "Hf": 0.05, "Sn": 0.0, "La": 0.0}, "lowest_empty_state_shares": {"O": 0.59, "Si": 0.04, "Hf": 0.03, "Sn": 0.34, "La": 0.01}, "threshold_shift_V": 0.593, "largest_force_left_eV_per_angstrom": 0.193, "dopants": {"La": {"effective_coordination_number": 5.15, "oxygen_bond_angstrom": 2.393, "share_of_its_oxygens_on_Si": 0.36, "share_of_its_oxygens_on_Hf": 0.82}, "Sn": {"effective_coordination_number": 4.93, "oxygen_bond_angstrom": 2.021, "share_of_its_oxygens_on_Si": 0.42, "share_of_its_oxygens_on_Hf": 0.62}}, "Si_O_Si_bridges": 38, "oxygens_on_one_Si": 20, "O_O_bonds": 0}, "structure_from_the_learned_potentials": {"cell_angstrom": [10.5, 10.5, 29.0], "elements": "O Si Si O Si Si O O O O O O O O Si Si O Si O O Si O Si O O O O O O O O O Si Si Si Si O Si O O O O O O O O O Si Si Si O O Si O Si Si Si O O Si O Si O O O O O O O O Si O O O O Hf O Hf Hf O O Hf O O Hf O O O O O O O O O Hf O O O O Hf Hf O Hf Hf Hf O O Hf O Hf O O Hf Hf Hf O Hf O Hf Hf O Hf O O O O O O O O O O O O Hf O O Hf O O Hf Hf O O O O O O Sn O O Sn O O O La O Sn La Sn Sn O Sn O O O O", "tags": "00111101010010011110101010000111100000111001111110000100010111100000100121211221211121122222111212121221122221222221121211111112212111122221121211111111111111111111111", "positions_angstrom": [[3.792, 8.636, 7.48], [7.759, 6.128, 5.747], [9.451, 0.703, 8.843], [0.067, 8.418, 15.956], [10.122, 8.93, 8.416], [6.195, 0.556, 16.449], [2.529, 9.743, 5.551], [8.581, 8.468, 14.215], [0.84, 8.974, 7.354], [9.642, 7.435, 8.708], [9.82, 1.981, 7.883], [0.315, 0.647, 5.863], [0.009, 10.096, 9.576], [5.934, 2.507, 5.457], [5.158, 8.145, 8.221], [7.562, 0.567, 11.04], [8.169, 7.478, 16.664], [3.202, 1.156, 8.924], [3.655, 8.634, 12.072], [5.305, 6.587, 7.839], [1.244, 4.604, 12.656], [7.894, 6.068, 7.358], [4.551, 3.479, 10.262], [7.062, 10.428, 5.411], [4.905, 3.421, 11.852], [6.581, 5.103, 5.299], [7.075, 1.338, 7.609], [5.059, 8.904, 5.174], [7.426, 7.683, 5.338], [4.918, 8.447, 9.771], [2.18, 8.061, 10.135], [3.23, 10.493, 10.048], [9.04, 5.42, 11.373], [0.003, 4.905, 5.886], [1.467, 10.311, 6.636], [2.9, 5.617, 5.68], [6.392, 8.9, 7.479], [5.436, 4.038, 5.764], [1.964, 5.517, 11.489], [5.979, 2.987, 9.604], [6.258, 0.514, 10.084], [0.161, 3.307, 5.733], [8.515, 2.015, 5.56], [10.132, 0.93, 15.565], [7.183, 0.216, 15.225], [8.648, 1.337, 10.099], [3.244, 2.533, 9.859], [9.175, 7.619, 15.435], [6.061, 1.556, 8.841], [7.073, 1.446, 5.99], [10.377, 5.223, 7.485], [4.625, 1.343, 8.188], [3.629, 8.592, 5.844], [8.964, 5.12, 9.753], [6.535, 8.962, 5.84], [9.963, 1.967, 6.263], [4.356, 5.309, 8.104], [1.76, 3.1, 12.783], [9.2, 5.596, 5.165], [3.376, 10.141, 15.764], [9.616, 6.133, 15.015], [3.514, 8.947, 10.458], [8.912, 9.953, 7.893], [1.372, 5.433, 5.212], [4.016, 4.548, 5.093], [2.956, 5.472, 7.306], [5.168, 4.098, 7.38], [2.117, 0.875, 7.709], [7.572, 4.99, 11.957], [3.246, 7.139, 5.272], [9.157, 5.873, 8.338], [7.382, 1.491, 12.412], [4.175, 7.485, 23.907], [5.976, 4.248, 18.201], [0.677, 10.299, 23.862], [5.652, 10.458, 19.716], [5.71, 7.237, 18.361], [0.677, 3.679, 22.372], [4.177, 8.931, 22.385], [2.445, 8.635, 18.363], [5.929, 5.094, 21.89], [2.378, 4.763, 19.68], [0.494, 6.255, 19.246], [1.971, 0.065, 16.509], [4.176, 3.678, 22.374], [3.932, 8.675, 16.032], [4.18, 5.612, 16.32], [5.929, 10.344, 21.9], [0.676, 5.045, 23.847], [7.674, 10.298, 23.862], [7.679, 5.046, 23.847], [2.427, 5.093, 21.891], [6.646, 1.588, 19.86], [8.457, 3.106, 14.227], [2.513, 10.097, 19.785], [7.674, 2.241, 23.903], [6.996, 4.844, 15.644], [7.674, 7.486, 23.906], [5.629, 2.987, 14.323], [5.926, 6.341, 23.477], [7.544, 8.075, 18.434], [4.175, 2.239, 23.905], [0.677, 8.933, 22.387], [2.119, 4.824, 15.892], [8.949, 4.474, 15.765], [2.427, 2.564, 22.09], [9.427, 7.818, 22.096], [7.676, 8.932, 22.386], [9.425, 10.345, 21.906], [5.628, 5.47, 19.689], [5.926, 7.818, 22.094], [2.426, 10.345, 21.903], [9.426, 6.34, 23.477], [9.425, 1.097, 23.486], [2.426, 6.34, 23.477], [3.942, 0.771, 19.067], [7.529, 2.728, 18.615], [0.676, 2.241, 23.902], [9.657, 10.381, 19.796], [5.926, 1.094, 23.484], [9.945, 0.081, 13.175], [5.356, 3.946, 16.187], [2.19, 3.96, 17.896], [0.782, 8.447, 13.104], [9.539, 8.907, 18.384], [7.8, 3.929, 20.25], [4.649, 0.644, 15.874], [9.426, 2.566, 22.092], [4.18, 10.297, 23.859], [0.546, 3.878, 20.23], [4.178, 5.044, 23.848], [4.18, 4.003, 20.282], [3.696, 6.234, 19.268], [0.939, 0.87, 19.451], [3.851, 7.262, 17.439], [9.427, 5.093, 21.89], [5.925, 2.565, 22.091], [7.675, 3.68, 22.373], [2.427, 7.819, 22.095], [0.67, 9.05, 20.33], [0.761, 9.966, 14.783], [2.426, 1.096, 23.485], [7.613, 9.346, 20.103], [0.676, 7.485, 23.906], [1.693, 5.474, 13.984], [0.39, 3.778, 15.835], [2.714, 10.354, 14.243], [3.387, 3.289, 15.487], [8.612, 1.13, 14.252], [9.37, 6.989, 11.529], [10.153, 4.581, 12.209], [0.681, 7.816, 18.008], [4.247, 9.074, 20.355], [7.925, 9.564, 11.428], [6.46, 2.11, 16.911], [3.568, 2.097, 13.519], [9.018, 4.167, 17.826], [9.362, 8.71, 12.427], [0.735, 2.101, 17.519], [9.409, 5.11, 19.752], [6.812, 3.467, 12.872], [4.229, 4.958, 9.673], [2.084, 7.379, 12.028], [9.061, 1.392, 18.532], [7.837, 6.433, 19.553], [1.883, 6.601, 16.9], [6.366, 10.011, 17.718]]}, "structure_after_r2SCAN": {"cell_angstrom": [10.5, 10.5, 29.0], "elements": "O Si Si O Si Si O O O O O O O O Si Si O Si O O Si O Si O O O O O O O O O Si Si Si Si O Si O O O O O O O O O Si Si Si O O Si O Si Si Si O O Si O Si O O O O O O O O Si O O O O Hf O Hf Hf O O Hf O O Hf O O O O O O O O O Hf O O O O Hf Hf O Hf Hf Hf O O Hf O Hf O O Hf Hf Hf O Hf O Hf Hf O Hf O O O O O O O O O O O O Hf O O Hf O O Hf Hf O O O O O O Sn O O Sn O O O La O Sn La Sn Sn O Sn O O O O", "tags": "00111101010010011110101010000111100000111001111110000100010111100000100121211221211121122222111212121221122221222221121211111112212111122221121211111111111111111111111", "positions_angstrom": [[3.792, 8.636, 7.48], [7.759, 6.128, 5.747], [9.43, 0.693, 8.839], [-0.537, 8.058, 15.799], [10.13, 8.927, 8.424], [5.648, 0.19, 16.279], [2.529, 9.743, 5.551], [8.02, 8.095, 14.003], [0.84, 8.974, 7.354], [9.658, 7.424, 8.756], [9.82, 1.981, 7.883], [0.315, 0.647, 5.863], [0.014, 10.112, 9.563], [5.934, 2.507, 5.457], [5.158, 8.145, 8.221], [7.454, 0.425, 10.957], [7.577, 7.003, 16.452], [3.199, 1.152, 8.91], [3.397, 8.577, 12.0], [5.305, 6.587, 7.839], [1.039, 4.403, 12.472], [7.894, 6.068, 7.358], [4.509, 3.474, 10.272], [7.062, 10.428, 5.411], [4.728, 3.412, 11.876], [6.581, 5.103, 5.299], [7.075, 1.338, 7.609], [5.059, 8.904, 5.174], [7.426, 7.683, 5.338], [4.84, 8.401, 9.775], [2.071, 8.021, 9.965], [3.185, 10.472, 10.034], [8.812, 5.132, 11.279], [0.003, 4.905, 5.886], [1.467, 10.311, 6.636], [2.9, 5.617, 5.68], [6.392, 8.9, 7.479], [5.436, 4.038, 5.764], [1.786, 5.476, 11.458], [5.944, 2.963, 9.648], [6.168, 0.437, 9.991], [0.161, 3.307, 5.733], [8.515, 2.015, 5.56], [9.526, 0.564, 15.55], [6.646, -0.224, 15.09], [8.562, 1.258, 10.085], [3.22, 2.513, 9.849], [8.596, 7.249, 15.233], [6.051, 1.565, 8.834], [7.073, 1.446, 5.99], [10.377, 5.223, 7.485], [4.625, 1.343, 8.188], [3.629, 8.592, 5.844], [8.806, 5.003, 9.642], [6.535, 8.962, 5.84], [9.963, 1.967, 6.263], [4.356, 5.309, 8.104], [1.664, 2.937, 12.453], [9.2, 5.596, 5.165], [2.802, 9.87, 15.685], [9.09, 5.79, 14.782], [3.4, 8.895, 10.378], [8.914, 9.933, 7.883], [1.372, 5.433, 5.212], [4.016, 4.548, 5.093], [2.956, 5.472, 7.306], [5.168, 4.098, 7.38], [2.117, 0.875, 7.709], [7.389, 4.651, 11.892], [3.246, 7.139, 5.272], [9.157, 5.873, 8.338], [7.126, 1.239, 12.349], [3.458, 7.107, 23.715], [5.36, 3.912, 17.917], [-0.039, 9.922, 23.67], [4.966, 10.05, 19.529], [5.058, 6.874, 18.194], [-0.04, 3.302, 22.18], [3.461, 8.553, 22.193], [1.768, 8.226, 18.189], [5.212, 4.717, 21.699], [1.721, 4.395, 19.49], [-0.188, 5.852, 19.031], [1.399, -0.24, 16.45], [3.459, 3.301, 22.182], [3.295, 8.368, 15.918], [3.626, 5.253, 16.134], [5.212, 9.966, 21.709], [-0.041, 4.667, 23.655], [6.958, 9.921, 23.67], [6.962, 4.668, 23.655], [1.71, 4.715, 21.699], [5.824, 1.255, 19.643], [8.116, 2.744, 14.204], [1.826, 9.706, 19.582], [6.957, 1.863, 23.711], [6.393, 4.454, 14.993], [6.957, 7.108, 23.714], [5.238, 2.336, 14.186], [5.209, 5.963, 23.285], [6.894, 7.696, 18.204], [3.458, 1.861, 23.713], [-0.04, 8.555, 22.196], [1.618, 4.411, 15.747], [8.433, 4.182, 15.635], [1.71, 2.187, 21.898], [8.71, 7.44, 21.904], [6.96, 8.554, 22.194], [8.708, 9.967, 21.714], [4.963, 5.061, 19.479], [5.209, 7.44, 21.902], [1.709, 9.968, 21.711], [8.709, 5.962, 23.285], [8.708, 0.72, 23.294], [1.709, 5.963, 23.285], [3.265, 0.329, 18.829], [6.833, 2.343, 18.471], [-0.04, 1.863, 23.71], [8.958, 9.963, 19.623], [5.209, 0.716, 23.292], [9.476, -0.237, 13.164], [4.802, 3.552, 15.901], [1.626, 3.521, 17.741], [0.436, 8.238, 12.984], [8.873, 8.524, 18.169], [7.046, 3.607, 20.06], [4.101, 0.32, 15.77], [8.709, 2.188, 21.9], [3.464, 9.919, 23.667], [-0.155, 3.493, 20.007], [3.461, 4.667, 23.656], [3.512, 3.626, 20.077], [3.037, 5.851, 19.074], [0.233, 0.469, 19.323], [3.209, 6.887, 17.254], [8.71, 4.715, 21.698], [5.208, 2.188, 21.899], [6.958, 3.302, 22.181], [1.71, 7.441, 21.903], [-0.03, 8.63, 20.131], [0.235, 9.672, 14.748], [1.71, 0.718, 23.293], [6.926, 8.952, 19.906], [-0.04, 7.108, 23.714], [1.262, 5.111, 13.91], [-0.196, 3.472, 15.73], [2.162, 10.128, 14.17], [2.95, 2.936, 15.231], [8.06, 0.77, 14.174], [9.133, 6.697, 11.496], [9.988, 4.271, 11.973], [0.025, 7.415, 17.822], [3.542, 8.684, 20.169], [7.798, 9.369, 11.143], [5.951, 1.754, 16.696], [3.254, 1.665, 13.184], [8.345, 3.798, 17.655], [8.994, 8.42, 12.326], [0.004, 1.8, 17.477], [8.719, 4.739, 19.577], [6.473, 3.366, 13.036], [4.206, 4.952, 9.668], [1.796, 7.362, 11.836], [8.348, 1.021, 18.451], [7.205, 6.079, 19.341], [1.265, 6.179, 16.749], [5.77, 9.635, 17.544]]}, "run_times": ["melt and quench of 2 cells with the learned potential PET-MAD, 64 runs (167 atoms): 2,199 to 6,487 s each on 4 vCPUs (AMD EPYC, Intel Xeon).", "r²SCAN relaxation, 127 runs (167 atoms): 126 to 1,233 s each on 16 vCPUs (AMD EPYC, Intel Xeon).", "HSE06 single point, 4 runs (167 atoms): 661 to 1,401 s each on 16 vCPUs (AMD EPYC, Intel Xeon)."]}